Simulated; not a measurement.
{"material": "amorphous SiO₂/largely crystalline HfO₂ with an oxide layer of 50% Be and 50% P, at 3.6×10¹⁴ cations/cm²", "family": "thinner and thicker dipole layers between amorphous silica and largely crystalline hafnia", "design": {"dopant": "P", "codopant": "Be", "share": 50, "cations": 4}, "added_cations_1e14_per_cm2": {"Be": 1.81, "P": 1.81}, "method": "Learned potentials made this structure. NEP89 quenched the two films, and PET-MAD relaxed them, and then, with every mass set to 25 u, melted the middle of the stack at 5000 K, held it at 3200 K for 4.5 ps, cooled it to 1400 K in 9 ps and then to 100 K, and relaxed it. r²SCAN at 500 eV (PAW, Γ point, dipole correction) then relaxed it for up to 12 steps, towards 0.12 eV/Å. Atoms tagged 0 stayed where the potentials put them, and those tagged 2 moved as one body. The undoped stacks' and crystalline oxides' values were calculated beforehand in the DFT code, with the same PAW files. A threshold shift is the vacuum step of a blank, which is the same stack with a layer of HfO₂, less this stack's. In trials with P alone, at eight cations a cell, no chain of bonds joined the silica to the hafnia in 3 of 16 cells. The shift of such a cell is that of two separate faces with the oxide between them, and not of a bonded gate stack. The blank's layer has as many cations as this one. What HSE06 adds to the blank is taken from a blank with eight. No cell was tested for whether bonds still join the silica to the hafnia.", "check_against_measurements": "At this dose the method failed its check. With La, Al and Y, mean shifts from the blank were 0.165 V off, where predicting no shift gives 0.166, though the three came out in the measured order. From the stack with no layer, which wasn't the check's zero, they were 0.05 V off. The measured values were interpolated or scaled from other doses, and the other elements and quantities are unchecked at this one. No measured shift was compared for Be. No measured shift was compared for P.", "limits": "There is no silicon channel, gate metal or fixed charge, and the layer was put at the interface by hand. The potentials have no explicit long-range electrostatics. PET-MAD's energies favour large dipoles more than r²SCAN's do, so it probably exaggerates differences between layers. The slab's free faces can set its gap. The melt's height is fixed by an assumed volume for each oxide, which the added thickness mostly repeats.", "note": "This is one small glass. Its step scatters from glass to glass by 0.6 to 1.2 V, depending on the layer, so only the mean of many is a prediction. A state's shares are as the DFT code divides it among the atoms, and another division would give other shares.", "zero_of_the_shifts": "The blank only adds HfO₂ to HfO₂, which should shift nothing, yet its vacuum step lies 0.21 ± 0.05 V from that of the stack with no layer, for an unknown cause. So the zero of these shifts is unsure by about that much, and those from the blank were mostly more negative than the measured ones. This layer's mean shift is negative from the blank and positive from the stack with no layer, so the calculation doesn't show which way it moves a threshold.", "threshold_shift_of_all_cells_V": {"mean": -0.17, "standard_error": 0.089, "cells": 127, "mean_from_the_stack_with_no_layer": 0.041}, "r2SCAN": {"vacuum_step_hafnia_less_silica_eV": -1.139, "slab_gap_eV": 4.105, "highest_filled_state_shares": {"Si": 0.0, "O": 0.96, "Hf": 0.04, "P": 0.0, "Be": 0.0}, "lowest_empty_state_shares": {"Si": 0.0, "O": 0.38, "Hf": 0.61, "P": 0.0, "Be": 0.0}, "threshold_shift_V": -0.406, "largest_force_left_eV_per_angstrom": 0.376, "dopants": {"Be": {"effective_coordination_number": 2.84, "oxygen_bond_angstrom": 1.539, "share_of_its_oxygens_on_Si": 0.5, "share_of_its_oxygens_on_Hf": 0.67}, "P": {"effective_coordination_number": 3.96, "oxygen_bond_angstrom": 1.545, "share_of_its_oxygens_on_Si": 0.0, "share_of_its_oxygens_on_Hf": 1.0}}, "Si_O_Si_bridges": 43, "oxygens_on_one_Si": 11, "O_O_bonds": 0}, "structure_from_the_learned_potentials": {"cell_angstrom": [10.5, 10.5, 28.0], "elements": "Si O Si Si Si O O O O Si O O Si O O O O O Si O O Si O O Si Si O Si O Si O O O O Si O O Si O Si O O O Si Si O Si Si Si O Si O O O Si O O O O O O O O Si O O O O O Si O O O Hf Hf Hf Hf Hf Hf O Hf O Hf O O O O O Hf Hf O O O O Hf O O O Hf O O O O O Hf O O O O Hf Hf Hf Hf O O O O O O O O Hf O Hf O O O Hf O O O O Hf O O O O Hf O Hf O O Hf O O O O P P Be O O Be O O", "tags": "11110110001110111110001100100110001001000111100100111100011001000011011112122121111121212221122221111212121121221211221111211221112211222222122211111111111", "positions_angstrom": [[8.017, 8.985, 12.095], [8.389, 0.056, 12.25], [5.445, 8.084, 13.405], [2.41, 7.561, 9.734], [8.864, 7.868, 6.446], [9.974, 2.227, 12.04], [1.482, 6.465, 10.588], [5.533, 2.681, 6.783], [7.373, 4.471, 6.143], [2.384, 2.802, 8.998], [2.634, 0.399, 12.157], [9.185, 3.91, 10.365], [5.124, 6.875, 10.849], [10.433, 10.126, 8.674], [4.872, 10.49, 10.78], [8.791, 1.195, 9.904], [8.416, 8.45, 10.599], [3.129, 1.586, 9.718], [7.702, 7.513, 9.464], [9.747, 3.645, 5.494], [7.304, 3.575, 8.587], [9.928, 2.061, 5.874], [5.617, 6.637, 12.459], [0.224, 10.466, 11.163], [4.35, 5.27, 8.903], [6.373, 3.944, 7.293], [2.241, 9.132, 10.227], [0.784, 9.171, 7.662], [3.167, 4.187, 8.784], [1.864, 5.492, 11.82], [0.587, 4.544, 12.08], [6.188, 0.344, 5.764], [8.029, 0.079, 7.61], [1.421, 7.861, 8.347], [0.013, 3.422, 11.09], [2.064, 2.247, 7.535], [4.922, 0.519, 8.117], [5.133, 2.651, 13.693], [10.311, 8.581, 6.525], [8.949, 4.845, 6.276], [3.718, 6.763, 8.982], [4.214, 7.18, 14.426], [6.437, 8.943, 12.396], [8.496, 4.562, 9.111], [4.688, 1.148, 9.638], [1.906, 10.106, 6.978], [2.13, 1.106, 6.402], [9.441, 0.869, 11.358], [5.07, 1.144, 6.617], [5.334, 5.141, 7.634], [4.208, 0.054, 12.261], [4.185, 9.194, 13.232], [5.436, 2.503, 10.077], [7.973, 5.954, 9.718], [7.746, 10.481, 6.004], [3.649, 1.097, 5.818], [9.071, 6.394, 5.77], [5.258, 5.233, 10.295], [3.852, 3.441, 14.31], [9.815, 1.931, 7.503], [0.899, 1.515, 5.403], [4.912, 1.187, 13.131], [9.45, 4.824, 7.833], [9.256, 0.728, 8.442], [8.181, 7.773, 7.93], [7.981, 8.925, 5.564], [3.686, 7.464, 11.19], [5.554, 3.765, 12.517], [8.751, 1.072, 5.287], [1.609, 9.816, 11.52], [6.117, 7.669, 9.849], [1.076, 3.06, 9.927], [10.414, 8.756, 17.851], [7.107, 9.146, 22.284], [2.209, 7.94, 14.153], [8.857, 6.562, 21.185], [5.354, 1.31, 21.183], [8.41, 7.965, 15.157], [5.355, 6.56, 21.186], [5.365, 6.104, 18.791], [7.367, 5.546, 18.507], [6.362, 2.624, 14.698], [4.197, 5.196, 13.474], [8.726, 8.1, 13.268], [1.854, 10.441, 22.654], [8.69, 10.055, 15.321], [0.11, 5.154, 20.706], [1.922, 3.736, 18.738], [0.106, 9.149, 22.285], [1.855, 6.56, 21.19], [0.102, 10.403, 20.701], [1.733, 1.132, 19.044], [1.683, 6.359, 19.027], [3.603, 10.398, 20.699], [0.106, 3.897, 22.287], [7.106, 2.424, 20.895], [1.853, 2.747, 22.71], [6.994, 3.936, 17.217], [5.3, 6.948, 16.289], [4.178, 3.663, 17.61], [9.056, 6.32, 19.09], [8.857, 7.998, 22.712], [7.232, 6.914, 16.962], [5.355, 10.439, 22.656], [7.344, 2.222, 18.479], [0.106, 7.679, 20.895], [5.841, 5.317, 15.052], [0.526, 7.366, 15.304], [8.853, 10.44, 22.66], [3.487, 2.061, 18.45], [8.857, 1.311, 21.184], [3.606, 9.147, 22.283], [0.086, 0.091, 18.568], [1.855, 8.001, 22.713], [5.428, 1.704, 19.038], [2.607, 8.986, 18.246], [7.107, 10.397, 20.699], [3.605, 7.673, 20.898], [2.449, 9.068, 15.884], [8.902, 1.096, 19.124], [1.298, 8.767, 12.724], [3.443, 5.236, 18.51], [0.105, 2.431, 20.892], [7.45, 4.098, 15.312], [8.833, 5.803, 15.104], [7.106, 7.673, 20.896], [8.852, 5.189, 22.656], [1.327, 7.511, 17.335], [8.777, 3.762, 18.791], [10.137, 0.935, 16.784], [5.356, 2.747, 22.709], [3.602, 5.146, 20.703], [0.101, 4.668, 18.743], [3.318, 6.456, 16.89], [7.103, 5.147, 20.701], [3.604, 2.424, 20.896], [5.353, 5.188, 22.659], [3.604, 3.895, 22.286], [8.857, 2.748, 22.712], [1.853, 1.312, 21.181], [7.572, 1.089, 16.888], [5.356, 7.998, 22.71], [7.106, 3.895, 22.284], [1.855, 5.19, 22.666], [8.856, 2.292, 15.164], [3.537, 0.563, 17.052], [2.173, 6.086, 13.36], [8.825, 0.979, 15.951], [3.403, 9.539, 17.06], [5.378, 3.697, 10.978], [4.763, 8.872, 16.882], [3.245, 4.666, 11.729], [10.286, 5.97, 15.59], [6.425, 8.062, 14.778], [0.318, 5.573, 16.966]]}, "structure_after_r2SCAN": {"cell_angstrom": [10.5, 10.5, 28.0], "elements": "Si O Si Si Si O O O O Si O O Si O O O O O Si O O Si O O Si Si O Si O Si O O O O Si O O Si O Si O O O Si Si O Si Si Si O Si O O O Si O O O O O O O O Si O O O O O Si O O O Hf Hf Hf Hf Hf Hf O Hf O Hf O O O O O Hf Hf O O O O Hf O O O Hf O O O O O Hf O O O O Hf Hf Hf Hf O O O O O O O O Hf O Hf O O O Hf O O O O Hf O O O O Hf O Hf O O Hf O O O O P P Be O O Be O O", "tags": "11110110001110111110001100100110001001000111100100111100011001000011011112122121111121212221122221111212121121221211221111211221112211222222122211111111111", "positions_angstrom": [[8.404, 8.851, 12.088], [8.858, -0.114, 12.271], [5.901, 7.954, 13.405], [2.373, 7.487, 9.612], [8.864, 7.868, 6.446], [10.167, 2.194, 12.03], [1.68, 6.431, 10.643], [5.533, 2.681, 6.783], [7.373, 4.471, 6.143], [2.384, 2.802, 8.998], [2.985, 0.3, 12.233], [9.204, 3.869, 10.386], [5.475, 6.736, 10.99], [10.433, 10.126, 8.674], [5.065, 10.493, 10.773], [8.941, 1.136, 9.962], [8.658, 8.363, 10.543], [3.153, 1.587, 9.736], [7.803, 7.49, 9.473], [9.747, 3.645, 5.494], [7.304, 3.575, 8.587], [9.928, 2.061, 5.874], [6.258, 6.481, 12.456], [0.642, 10.514, 11.074], [4.35, 5.27, 8.903], [6.373, 3.944, 7.293], [2.597, 8.923, 10.337], [0.784, 9.171, 7.662], [3.167, 4.187, 8.784], [2.025, 5.414, 11.879], [0.65, 4.585, 12.064], [6.188, 0.344, 5.764], [8.029, 0.079, 7.61], [1.421, 7.861, 8.347], [0.069, 3.441, 11.097], [2.064, 2.247, 7.535], [4.922, 0.519, 8.117], [5.64, 2.667, 13.596], [10.311, 8.581, 6.525], [8.949, 4.845, 6.276], [3.718, 6.763, 8.982], [4.702, 7.016, 14.361], [6.826, 8.886, 12.398], [8.522, 4.526, 9.121], [4.715, 1.123, 9.636], [1.906, 10.106, 6.978], [2.13, 1.106, 6.402], [9.77, 0.796, 11.336], [5.07, 1.144, 6.617], [5.334, 5.141, 7.634], [4.573, 0.01, 12.328], [4.627, 9.133, 13.284], [5.502, 2.469, 9.952], [8.018, 5.922, 9.725], [7.746, 10.481, 6.004], [3.649, 1.097, 5.818], [9.071, 6.394, 5.77], [5.352, 5.185, 10.241], [4.433, 3.506, 14.302], [9.815, 1.931, 7.503], [0.899, 1.515, 5.403], [5.286, 1.175, 13.156], [9.45, 4.824, 7.833], [9.256, 0.728, 8.442], [8.181, 7.773, 7.93], [7.981, 8.925, 5.564], [4.087, 7.063, 11.688], [5.854, 3.722, 12.326], [8.751, 1.072, 5.287], [1.941, 9.755, 11.572], [6.227, 7.656, 9.894], [1.079, 3.098, 9.888], [11.172, 8.608, 17.989], [7.862, 8.994, 22.312], [2.717, 7.875, 14.086], [9.612, 6.41, 21.213], [6.109, 1.159, 21.21], [8.948, 7.777, 15.108], [6.109, 6.408, 21.214], [6.105, 5.923, 18.85], [8.098, 5.415, 18.496], [7.013, 2.645, 14.39], [4.506, 5.162, 13.248], [9.144, 7.914, 13.186], [2.608, 10.289, 22.681], [9.288, 9.818, 15.351], [0.864, 5.002, 20.733], [2.65, 3.6, 18.763], [0.861, 8.997, 22.312], [2.609, 6.409, 21.217], [0.857, 10.251, 20.728], [2.479, 0.983, 19.064], [2.415, 6.215, 19.049], [4.358, 10.246, 20.726], [0.861, 3.745, 22.314], [7.861, 2.272, 20.922], [2.608, 2.595, 22.738], [7.722, 3.774, 17.212], [5.944, 6.77, 16.262], [4.913, 3.51, 17.634], [9.782, 6.177, 19.107], [9.612, 7.846, 22.739], [7.895, 6.799, 16.942], [6.109, 10.287, 22.683], [8.081, 2.077, 18.496], [0.861, 7.527, 20.922], [6.53, 5.214, 15.081], [1.104, 7.317, 15.358], [9.608, 10.288, 22.687], [4.235, 1.898, 18.455], [9.611, 1.159, 21.212], [4.361, 8.995, 22.311], [0.818, -0.036, 18.597], [2.61, 7.849, 22.741], [6.166, 1.555, 19.07], [3.374, 8.83, 18.232], [7.862, 10.245, 20.727], [4.359, 7.521, 20.925], [3.104, 8.905, 15.876], [9.647, 0.976, 19.146], [1.61, 8.73, 12.782], [4.177, 5.079, 18.544], [0.86, 2.279, 20.919], [8.078, 3.997, 15.278], [9.497, 5.66, 15.103], [7.861, 7.522, 20.923], [9.607, 5.037, 22.684], [2.036, 7.381, 17.35], [9.518, 3.631, 18.794], [10.784, 0.688, 16.772], [6.11, 2.595, 22.736], [4.356, 4.994, 20.731], [0.838, 4.54, 18.759], [4.03, 6.294, 16.928], [7.858, 4.996, 20.728], [4.359, 2.272, 20.923], [6.108, 5.036, 22.686], [4.359, 3.743, 22.314], [9.612, 2.596, 22.74], [2.607, 1.161, 21.208], [8.235, 0.895, 16.937], [6.11, 7.846, 22.737], [7.86, 3.743, 22.312], [2.61, 5.038, 22.693], [9.456, 2.026, 15.14], [4.232, 0.419, 17.025], [2.427, 5.984, 13.402], [9.459, 0.753, 15.964], [4.107, 9.393, 17.013], [5.592, 3.643, 10.832], [5.459, 8.744, 16.781], [3.309, 4.451, 11.738], [10.932, 5.893, 15.631], [6.943, 7.914, 14.732], [1.023, 5.455, 16.972]]}, "run_times": ["melt and quench of 2 cells with the learned potential PET-MAD, 64 runs (155 atoms): 3,953 to 5,178 s each on 4 vCPUs (AMD EPYC).", "r²SCAN relaxation, 128 runs (155 atoms): 99 to 904 s each on 16 vCPUs (AMD EPYC, Intel Xeon).", "HSE06 single point, 3 runs (155 atoms): 358 to 512 s each on 16 vCPUs (AMD EPYC)."]}